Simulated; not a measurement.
{"formula": "TiRhZn2", "space_group": "Pmmn", "property": "electric field gradients and quadrupole couplings", "method": {"name": "r²SCAN", "program": "dft", "known_error": "In our tests on 74 crystals, 83 quadrupole couplings of various elements lay typically 10% from the measured ones, and within 25% four times in five, though small ones can be far off."}, "notes": ["The gradients are for atoms at rest. Vzz is the tensor's principal value of largest size. A coupling is the size of eQVzz/h, for the isotope's tabulated quadrupole moment Q (Stone, IAEA, INDC(NDS)-0833, 2021)."], "caution": "Some of these results are doubtful; see the notes after them.", "values": {"sites": {"Ti": {"Vzz_1e21_V_per_m2": 3.7, "asymmetry": 0.13, "isotope": "49Ti", "quadrupole_coupling_size_MHz": 22.1, "highest_NQR_line_MHz": 4.73}, "Rh": {"Vzz_1e21_V_per_m2": 3.2, "asymmetry": 0.53}, "Zn": {"Vzz_1e21_V_per_m2": -1.91, "asymmetry": 0.5, "Vzz_axis": "towards a neighbouring Rh", "isotope": "67Zn", "quadrupole_coupling_size_MHz": 5.63, "highest_NQR_line_MHz": 1.62}}}, "structure": {"origin_choice": 2, "cell": {"a": 4.377, "b": 5.52, "c": 4.679}, "sites": [["Ti", "2a", 0.25, 0.25, 0.1311], ["Rh", "2b", 0.25, 0.75, 0.1635], ["Zn", "4e", 0.25, 0.5074, 0.652]], "relaxed_in": "r²SCAN", "starting_structure": "a calculated one from the Alexandria database"}, "ground_state": {"method": "r²SCAN", "program": "dft", "energy_above_hull_meV_per_atom": 32, "magnetic_order": "none"}, "notes_on_the_results": {"notes": ["At Ti and Rh, a coarser mesh of k-points may change the gradient by up to a quarter, or by 0.04 × 10²¹ V/m² where it is small."]}, "run_times": {"this_property": ["r²SCAN single point with electric field gradients, 2 runs (8 atoms): 12 s (1,600 k-points) and 21 s (3,432 k-points) on 16 vCPUs (AMD EPYC)."]}}